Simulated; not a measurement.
{"formula": "Mn5B3", "space_group": "I4/mcm", "property": "phonon spectrum", "method": {"name": "harmonic phonons by finite displacements in r²SCAN", "program": "The DFT code for the forces and phonopy 4.13 for the interpolation, with our own scripts for the force constants and sums", "known_error": "In our tests on crystals that r²SCAN makes magnetic metals, the highest optical frequency at Γ, without any longitudinal shift, was typically 4% from the measured one and at worst 19% (12 crystals), but it gave a stable ferromagnet (hcp Co) a large imaginary mode in two programs."}, "notes": ["The force constants are from frozen waves at 4 distinct wavevectors, on a superlattice that is at least 10 Å across.", "The electrons are smeared by 0.15 eV, which weakens any anomaly that comes from the Fermi surface.", "The sums over the modes are given whether or not the crystal survives to each temperature, and leave out anharmonicity, thermal expansion, the electrons' part and the spins' part.", "The k-points can move a metal's low modes far: in our tests a denser mesh raised one by half in one metal, and made a large imaginary one real in another.", "An instability that the Fermi surface causes between the calculated wavevectors could be missed, as could a weak one to a uniform strain.", "The Debye temperature is that of a Debye spectrum with the same mean frequency, and can lie far from the usual one, which rests on the sound waves.", "The dispersion's lines are in the reciprocal axes of the conventional cell, and run from Γ up to the wave that doubles the primitive cell. A point with * is interpolated, which is least sure for the lowest branches, and can make a real mode imaginary.", "Wavevectors q are in the reciprocal axes of the conventional cell.", "The remaining notes are on the crystal's structure and ground state.", "r²SCAN can give a metal moments that are too large, or that the real one lacks, and can choose the wrong order."], "values": {"has_imaginary_modes": false, "highest_frequency_cm-1": 747, "optical_frequencies_at_gamma_cm-1": [166, 209, 209, 211, 215, 225, 225, 225, 238, 240, 240, 242, 248, 248, 260, 261, 275, 279, 313, 313, 315, 324, 324, 343, 343, 343, 346, 369, 399, 488, 488, 504, 504, 554, 554, 556, 576, 576, 585, 619, 619, 633, 635, 727, 747], "frequencies_at_zone_boundary_cm-1": {"q = (0, 0, 1)": [125, 125, 148, 172, 188, 188, 198, 226, 226, 228, 234, 234, 240, 244, 247, 252, 252, 261, 270, 285, 291, 291, 294, 301, 302, 306, 326, 326, 345, 345, 381, 404, 496, 496, 505, 505, 552, 552, 578, 578, 578, 586, 624, 624, 634, 637, 722, 738], "q = (1/2, 0, 1/2)": [139, 139, 162, 162, 179, 179, 213, 213, 225, 225, 232, 232, 242, 242, 244, 244, 258, 258, 266, 266, 294, 294, 295, 295, 327, 327, 337, 337, 344, 344, 390, 390, 499, 499, 500, 500, 548, 548, 573, 573, 580, 580, 617, 617, 635, 635, 732, 732], "q = (1/2, 1/2, 0)": [156, 158, 186, 193, 193, 193, 203, 205, 205, 212, 229, 231, 231, 236, 244, 247, 259, 261, 269, 281, 288, 289, 302, 308, 323, 325, 327, 329, 359, 363, 387, 392, 495, 498, 504, 505, 536, 541, 570, 575, 580, 581, 614, 617, 632, 636, 726, 738]}, "dispersion_cm-1": {"(ζ, 0, 0)": {"ζ = 0": [0, 0, 0, 166, 209, 209, 211, 215, 225, 225, 225, 238, 240, 240, 242, 248, 248, 260, 261, 275, 279, 313, 313, 315, 324, 324, 343, 343, 343, 346, 369, 399, 488, 488, 504, 504, 554, 554, 556, 576, 576, 585, 619, 619, 633, 635, 727, 747], "ζ = 1/2*": [138, 147, 150, 170, 179, 186, 209, 209, 214, 225, 233, 237, 238, 241, 244, 248, 257, 259, 261, 271, 285, 294, 310, 311, 316, 322, 335, 338, 338, 350, 387, 392, 498, 499, 501, 501, 546, 550, 570, 576, 579, 582, 617, 618, 635, 636, 729, 734], "ζ = 1": [125, 125, 148, 172, 188, 188, 198, 226, 226, 228, 234, 234, 240, 244, 247, 252, 252, 261, 270, 285, 291, 291, 294, 301, 302, 306, 326, 326, 345, 345, 381, 404, 496, 496, 505, 505, 552, 552, 578, 578, 578, 586, 624, 624, 634, 637, 722, 738]}, "(ζ, ζ, 0)": {"ζ = 0": [0, 0, 0, 166, 209, 209, 211, 215, 225, 225, 225, 238, 240, 240, 242, 248, 248, 260, 261, 275, 279, 313, 313, 315, 324, 324, 343, 343, 343, 346, 369, 399, 488, 488, 504, 504, 554, 554, 556, 576, 576, 585, 619, 619, 633, 635, 727, 747], "ζ = 1/4*": [106, 115, 160, 161, 190, 196, 208, 211, 217, 222, 228, 229, 229, 241, 248, 251, 252, 260, 264, 269, 283, 304, 308, 318, 320, 326, 336, 336, 345, 359, 378, 395, 491, 496, 502, 504, 545, 550, 563, 575, 578, 584, 615, 618, 634, 635, 727, 741], "ζ = 1/2": [156, 158, 186, 193, 193, 193, 203, 205, 205, 212, 229, 231, 231, 236, 244, 247, 259, 261, 269, 281, 288, 289, 302, 308, 323, 325, 327, 329, 359, 363, 387, 392, 495, 498, 504, 505, 536, 541, 570, 575, 580, 581, 614, 617, 632, 636, 726, 738]}, "(0, 0, ζ)": {"ζ = 0": [0, 0, 0, 166, 209, 209, 211, 215, 225, 225, 225, 238, 240, 240, 242, 248, 248, 260, 261, 275, 279, 313, 313, 315, 324, 324, 343, 343, 343, 346, 369, 399, 488, 488, 504, 504, 554, 554, 556, 576, 576, 585, 619, 619, 633, 635, 727, 747], "ζ = 1/2*": [79, 79, 106, 156, 211, 211, 214, 217, 217, 222, 230, 239, 239, 241, 246, 246, 252, 256, 263, 279, 282, 304, 304, 307, 323, 325, 325, 334, 344, 344, 376, 402, 492, 492, 505, 505, 553, 553, 567, 577, 577, 585, 621, 621, 634, 636, 725, 743], "ζ = 1": [125, 125, 148, 172, 188, 188, 198, 226, 226, 228, 234, 234, 240, 244, 247, 252, 252, 261, 270, 285, 291, 291, 294, 301, 302, 306, 326, 326, 345, 345, 381, 404, 496, 496, 505, 505, 552, 552, 578, 578, 578, 586, 624, 624, 634, 637, 722, 738]}}, "density_of_states": {"bin_width_cm-1": 40, "percent_of_modes": [0, 0, 1, 5, 6, 16, 14, 10, 11, 4, 0, 0, 8, 4, 8, 8, 0, 0, 4]}, "mean_frequency_cm-1": 368, "mean_frequency_by_element_cm-1": {"Mn": 262, "B": 544}, "debye_temperature_of_the_mean_frequency_K": 706, "widest_gap_cm-1": 85, "branch_groups": [{"branches": 30, "range_cm-1": [0, 363], "kinetic_energy_percent": {"Mn": 96}}, {"branches": 2, "range_cm-1": [369, 404], "kinetic_energy_percent": {"B": 81, "Mn": 19}}, {"branches": 4, "range_cm-1": [488, 505], "kinetic_energy_percent": {"B": 95}}, {"branches": 6, "range_cm-1": [536, 586], "kinetic_energy_percent": {"B": 93}}, {"branches": 2, "range_cm-1": [614, 624], "kinetic_energy_percent": {"B": 91}}, {"branches": 2, "range_cm-1": [632, 637], "kinetic_energy_percent": {"B": 95}}, {"branches": 2, "range_cm-1": [722, 747], "kinetic_energy_percent": {"B": 98}}], "zero_point_energy_meV_per_atom": 68.4, "vibrational_free_energy_meV_per_atom": {"50 K": 68, "100 K": 68, "200 K": 61, "298 K": 48, "600 K": -30, "1000 K": -189}, "vibrational_entropy_J_per_K_mol_atoms": {"50 K": 0.3, "100 K": 2.7, "200 K": 10.0, "298 K": 16.8, "600 K": 31.7, "1000 K": 43.9}, "isochoric_heat_capacity_J_per_K_mol_atoms": {"50 K": 1.2, "100 K": 6.4, "200 K": 14.8, "298 K": 19.0, "600 K": 23.1, "1000 K": 24.3}, "isochoric_specific_heat_at_298_K_J_per_g_K": 0.495, "mean_on_site_force_constant_N_per_m": {"Mn": 246, "B": 198}, "rms_displacement_along_one_axis_at_298_K_Å": {"Mn": 0.054, "B": 0.067}, "rms_displacement_along_one_axis_at_0_K_Å": {"Mn": 0.036, "B": 0.056}, "rms_displacement_by_axis_at_298_K_Å": {"Mn": {"c": 0.057, "perpendicular to c": 0.053}, "B": {"c": 0.074, "perpendicular to c": 0.063}}}, "structure": {"cell": {"a": 5.372, "c": 10.103}, "sites": [["Mn", "4c", 0, 0, 0], ["Mn", "16l", 0.1716, 0.6716, 0.1445], ["B", "4a", 0, 0, 0.25], ["B", "8h", 0.3813, 0.8813, 0]], "relaxed_in": "r²SCAN", "starting_structure": "a calculated one, made by putting other elements into a structure from the Materials Project or the Crystallography Open Database and relaxing it with the learned potential PET-OMat"}, "ground_state": {"method": "r²SCAN", "program": "dft", "energy_above_hull_meV_per_atom": 42, "magnetic_order": "ferromagnetic"}, "notes_on_the_results": {"notes": ["The zone's boundary is listed only where a wave doubles the cell. The softest mode there has 93% of its kinetic energy on Mn, and moves the atoms mostly perpendicular to c.", "The forces are those of its calculated ferromagnetic order at 0 K."]}, "run_times": {"this_property": ["r²SCAN single point (16 atoms, 256 k-points, spin-polarised): 45 s on 4 vCPUs (Intel Xeon).", "r²SCAN single point, 35 runs (spin-polarised): from 22 s (16 atoms, 256 k-points) to 5.9 min (32 atoms, 128 k-points) on 16 vCPUs, summing to 68 min.", "phonopy, phonon spectrum and thermal properties from given force constants (16 atoms): 2 s on 4 vCPUs (AMD EPYC).", "phonopy, phonon density of states from given force constants (16 atoms): 2 s on 4 vCPUs (AMD EPYC).", "phonopy, phonon dispersion from given force constants (16 atoms): 2 s on 4 vCPUs (AMD EPYC).", "Together these used 18 vCPU-hours."]}}